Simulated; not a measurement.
{"step": "SiH3CH3* → CH3* + SiH3*", "covered_by": "F*, 12 in the cell, or 12.3 a nm²", "face": "CsCl-type RuSi(110)", "about": "Part of a network of reactions for the thermal atomic layer deposition of RuSi on itself. The slab was cut from the crystal at rev-vdW-DF2's lattice (a = 2.931 Å), and is 6.3 Å thick, with its lowest 50% of atoms held and Ru and Si outermost. In rev-vdW-DF2 it had the lowest surface energy of 8 endings of 5 low-index faces that aren't polar, each in its smallest cell, at chemical potentials midway between those of the film's equilibria with its two neighbouring solids. In rev-vdW-DF2's tests of this slab with Cl, CO and an adatom, a finer k-mesh than the energies' moved an energy of adsorption by up to 0.03 eV (1.5%), a wider cell (where the site was the same) by 0.02 eV (1.1%), and more held layers by 0.04 eV (2.2%), where the percentages are of those energies' mean size. The film is taken to be this form of the crystal, though it may grow in another, or be amorphous.", "method": "Plane-wave PAW DFT in our DFT code. rev-vdW-DF2 made the structures and vibrations, from starts that learned potentials proposed, and r²SCAN+rVV10, optB88-vdW and RPBE are single points on those structures. optB88-vdW is close kin to rev-vdW-DF2, so their agreement shows little. RPBE has no dispersion, so it binds large fragments too weakly, to the slab and to each other. A star marks what is adsorbed. Energies are electronic, with no zero-point energy unless they say so. PET-MAD ran with D3 dispersion. The slab is Ru32Si32, with its lowest 32 atoms held, in a cell of 0.97 nm² by 25 Å, with a dipole correction. Its k-mesh is 2×2 shifted for structures and 3×3 for energies, which are extrapolated from a Gaussian smearing of 0.2 eV. Each energy had a search for lower electronic states. rev-vdW-DF2's also tested for a magnet, and the other methods have spin only where it found one. In a bond or a structure the slab's atoms are marked (s) and the layer's (l), and z is from the slab's highest atom under the layer alone. Atoms count as bonded within 1.22 times the sum of their covalent radii plus 0.1 Å, and hollows of different stacking aren't told apart. Wavenumbers are with the slab held still, so by the reduced mass the stretch of a bond to one of its atoms is too low, by up to about half where that atom is much the lighter. The layer is held still too, so the stretch of a heavy atom's bond to one of its light atoms can be several times too low. The layer's copies are spectators, and whatever the equation names is added to them. Every structure has that same count, which stay whole on the slab but are arranged anew, and its energy is taken against the layer alone, as its own search arranged it, which needn't be the lowest way. What is added can squeeze the spectators into the rest of a small cell, which can cost more than on a wide face at this coverage. Only a metal atom that is added, bare or in a complex, may bond to spectators, and not if one of its ligands is their like. Any other bond to one counts as another species, and so as another step. Whether such a layer would form, or last at a process's temperature, isn't tested here. Each reactant and product is at its lowest found, in a cell of its own with the whole layer. But SiH3CH3* was sought by landing the free molecule, so a lower form may lie behind a barrier. A path may pass through such a form, and the values still count from the given one.", "the_layer_alone_in_rev-vdW-DF2": {"copies_by_their_bonds": {"F to 1 Si": 10, "F to 1 Ru and 1 Si": 2}, "it_rebuilds_the_face": "It moves atoms of the slab by up to about 1.7 Å."}, "search": "The learned potential PET-MAD began 36 scans and 80 guesses with the bonds half made, tried tops in 144 further arrangements of the spectators, and refined the lowest.", "known_errors": ["Against 15 barriers of small molecules on Ru, Rh, Ir and NiAl, derived from measurements (three are those of functionals that match molecular beams, one of them RPBE), the mean absolute error was 0.41 eV (46% of the mean size) in rev-vdW-DF2, 0.50 (55%) in r²SCAN+rVV10, 0.35 (39%) in optB88-vdW and 0.16 (18%) in RPBE. On average rev-vdW-DF2 put the 7 from the gas 0.56 eV (77%) too low, the 5 splittings on the surface 0.29 eV (31%) too low and the 3 recombinations 0.28 eV (22%) too high. In rev-vdW-DF2, 29 differences between them of over 0.2 eV (0.87 on average) were 58% off, and 86% had the right sign. So rev-vdW-DF2 missed our pass mark (0.2 eV and 25%, with differences under 50% off and 85% right in sign). RPBE met it. Trends between faces are barely tested. No measured case had a halogen, a precursor or a large ligand, or was on Mo or a silicide.", "That check is of clean faces. Among spectators only two values were checked, water's binding among O on Ru and CO's barrier to burning among O on Rh (with 0.44 of a layer, against the measured 0.5), and the mean absolute error was 0.18 eV (20% of the mean size) in rev-vdW-DF2, 0.33 (37%) in r²SCAN+rVV10, 0.18 (21%) in optB88-vdW and 0.27 (30%) in RPBE. These are too few for a pass.", "A lower arrangement may exist. A fragment that is no step's reactant has seldom had such a start.", "Of 161 random states and tops on covered faces, a search twice as long from another seed found one lower by over 0.1 eV for 29 (18%), by 1.12 eV at most, and only a higher one for 25. It found one for 1 of the 2 that had none.", "In 14 random cases with no spin in the narrower cells, VASP's r²SCAN+rVV10 gave the saddles' heights over their two ends within 0.008 eV of this program's on average (1.0% of their mean size), and 0.04 eV at worst."], "outcome": "Its barrier is unknown, which doesn't show that the step is slow. At the top that was found, a spectator had reacted or been pushed off, or an atom of the slab had left its site. That may mean that the layer leaves it no room or reacts with it, or only that the search failed.", "reaction_energy_eV": {"covered": {"r²SCAN+rVV10": 0.71, "optB88-vdW": 0.95, "RPBE": 1.19, "signs": "agree"}, "clean": {"rev-vdW-DF2": 0.69, "r²SCAN+rVV10": 0.81, "optB88-vdW": 0.63, "RPBE": 0.78}}, "doubts": ["Some of these results are doubtful; see the notes after them."], "notes_on_the_results": {"doubts": ["SiH3CH3*, with the layer, moves an atom of the slab by about 2.15 Å, so it doesn't simply lie on the face as that was cut.", "In rev-vdW-DF2 3 of 5 starts of SiH3CH3* didn't stay as they were. The lowest of those moved an atom of the surface by 2.3 Å, 0.49 eV below the given state, which may be short-lived.", "On PET-MAD 18 of 112 starts of SiH3CH3* broke up, so it may split where it reaches the slab, as most of those starts put it in a ready hole in the layer. Its state is only the lowest that stayed whole.", "On PET-MAD 20 of 40 starts of SiH3CH3* on the clean face broke up, so it may split as it lands. Its state is only the lowest that stayed whole.", "CH3*, with the layer, moves an atom of the slab by about 2.13 Å, so it doesn't simply lie on the face as that was cut.", "In rev-vdW-DF2 1 of 4 starts of CH3* didn't stay as they were. The lowest of those moved an atom of the surface by 2.4 Å, 0.05 eV below the given state, which may be short-lived.", "SiH3*, with the layer, moves an atom of the slab by about 2.1 Å, so it doesn't simply lie on the face as that was cut."]}, "run_times": ["a search for a fragment's layers with the learned potential PET-MAD (84 atoms): 1,757 s on 16 vCPUs (AMD EPYC).", "anneals by molecular dynamics, and relaxations with a learned potential, and not DFT (76 atoms): 115 s on one shared H100.", "relaxations with a learned potential, and not DFT (76 atoms): 3 s on one shared H100.", "rev-vdW-DF2 relaxation of a slab in our DFT code, 4 runs (76 atoms): 64 to 122 s each on 16 vCPUs (AMD EPYC).", "rev-vdW-DF2 single point on a slab in our DFT code, with a search for lower electronic states, 4 runs (76 to 84 atoms): 35 to 651 s each on 16 vCPUs (AMD EPYC, Intel Xeon).", "a search for a fragment's poses with the learned potential PET-MAD (72 atoms): 350 s on 16 vCPUs (AMD EPYC).", "a search for a step's saddles with the learned potential PET-MAD, 2 runs (72 to 84 atoms): 1,031 to 3,732 s each on 16 vCPUs (AMD EPYC, Intel Xeon).", "a search for a fragment's poses among spectators with the learned potential PET-MAD (84 atoms): 1,528 s on 16 vCPUs (Intel Xeon).", "rev-vdW-DF2 search for a saddle and its ends in our DFT code, with the learned potential PET-MAD choosing the steps, 2 runs (84 atoms): 1,693 to 3,780 s each on 16 vCPUs (Intel Xeon).", "r²SCAN+rVV10 single point on a slab in our DFT code, with a search for lower electronic states, 2 runs (76 to 84 atoms): 136 to 391 s each on 16 vCPUs (AMD EPYC, Intel Xeon).", "optB88-vdW single point on a slab in our DFT code, with a search for lower electronic states, 2 runs (76 to 84 atoms): 61 s each on 16 vCPUs (Intel Xeon).", "RPBE single point on a slab in our DFT code, with a search for lower electronic states, 2 runs (76 to 84 atoms): 21 to 43 s each on 16 vCPUs (AMD EPYC, Intel Xeon).", "rev-vdW-DF2 relaxation of a held top in our DFT code, with the learned potential PET-MAD choosing the steps (84 atoms): 230 s on 16 vCPUs (Intel Xeon).", "rev-vdW-DF2 force constants of an adsorbate by finite differences in our DFT code, 2 runs (84 atoms): 379 to 511 s each on 16 vCPUs (Intel Xeon)."]}